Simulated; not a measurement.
{"formula": "Ca3Ga2N4", "space_group": "C2/c", "property": "point defect", "of": {"defect": "interstitial Ga"}, "method": {"name": "HSE06 supercell at one k-point, with the atoms held where r²SCAN left them after a search in PBEsol, and corrected for its size", "program": "VASP 6.6.1, with our DFT code for the band gap and the permittivities, and pydefect 0.10.1 for the correction", "known_error": "This sort of defect wasn't checked systematically, but donors' levels deeper than 0.1 eV were 0.3 eV from measured ones on average, and anion vacancies' 0.5 eV."}, "notes": ["Charges from +3 to −3 were calculated, in a supercell of 72 atoms whose images lie 10.0 Å apart. There, at one mean-value k-point, away from Γ, VASP relaxed 16 defect structures with PBEsol, and then, with r²SCAN, the best at each charge that the defect held. A relaxation stops, often at its first step in the second functional, once it is predicted to gain under 4 meV more in the first or 8 meV in the second, and that gain is counted. One that runs out of steps may have up to 50 meV left. The size correction (after Kumagai and Oba) uses a static permittivity of 16 to 23 by axis.", "Each charge's spin was chosen in PBEsol, at a k-point that splits degenerate levels, so a higher one may be the true one. Only its likeliest places were calculated, so a lower one may have been missed. Only the nearest neighbours are listed, so longer bonds may be left out.", "The remaining notes are on the crystal's structure and ground state.", "The gap in r²SCAN is typically 20 to 30% too narrow, by our tests."], "caution": "Some of these results are doubtful; see the notes after them.", "values": {"host_band_gap_eV": 3.18, "stable_charges": [3, 1, -1, -2, -3], "transition_levels": [{"charges": "+3/+1", "above_valence_band_eV": 2.02, "below_conduction_band_eV": 1.16}, {"charges": "+1/-1", "above_valence_band_eV": 2.35, "below_conduction_band_eV": 0.82}, {"charges": "-1/-2", "above_valence_band_eV": 2.51, "below_conduction_band_eV": 0.67}, {"charges": "-2/-3", "above_valence_band_eV": 2.51, "below_conduction_band_eV": 0.67}]}, "structure": {"cell": {"a": 10.628, "b": 8.321, "c": 5.553, "beta": 91.19}, "sites": [["Ca", "4e", 0, 0.1016, 0.25], ["Ca", "8f", 0.1163, 0.3647, 0.5449], ["Ga", "8f", 0.203, 0.1192, 0.9054], ["N", "8f", 0.1178, 0.325, 0.0185], ["N", "8f", 0.158, 0.0812, 0.568]], "relaxed_in": "r²SCAN", "starting_structure": "a measured one from the Crystallography Open Database"}, "ground_state": {"method": "r²SCAN", "program": "our DFT code", "energy_above_hull_meV_per_atom": 0, "magnetic_order": "none"}, "notes_on_the_results": {"notes": ["VASP then ran HSE06 on seven of the defect's structures and on the perfect cell, with the atoms held. Those are the states that were stable in r²SCAN or might become so, and the hybrid hasn't tested any other charge. The valence-band top is the perfect cell's highest level, moved by r²SCAN's step from its k-point to the true top, and the gap of 3.2 eV is HSE06's by our DFT code.", "As the Fermi level rises through the gap, the defect's charge goes from +3 to +1, then −1, then −2, then −3. (+3/+1) lies 2.02 eV above the valence-band top and 1.16 eV below the conduction-band bottom. It takes more than one electron at once (negative U), and there the charge +2 lies 0.41 eV higher. (+1/−1) lies 2.35 eV above the valence-band top and 0.82 eV below the conduction-band bottom. It takes more than one electron at once (negative U), and there the charge 0 lies 0.22 eV higher. (−1/−2) lies 2.51 eV above the valence-band top and 0.67 eV below the conduction-band bottom. (−2/−3) lies 2.51 eV above the valence-band top and 0.67 eV below the conduction-band bottom.", "Counting from the valence-band top, the study from r²SCAN's energies, in the same gap, has (+3/+1) at 1.90 eV; (+1/−1) at 2.32 eV; (−1/−2) at 2.42 eV; (−2/−3) at 2.49 eV.", "At a charge of +3, it has 4 N at 1.99 Å. At a charge of +1, it has 2 N at 2.02 Å. At a charge of −1, it has 1 N at 1.84 Å, and one N atom has moved 1.1 Å away from it. At a charge of −2, with one unpaired electron, it has 1 N at 1.89 Å, and one N atom has moved 1.3 Å away from it. At a charge of −3, it has 1 N at 1.92 Å, and one N atom has moved 1.3 Å away from it.", "The charge −2 is stable by only 0.01 eV, which is within this method's error, so it may not be stable at all. HSE06 often makes so wide a gap too narrow, by a few tenths of an eV or, in the widest, by over 2 eV, so levels may lie further from one edge or both than is given, and one just inside the true gap may be missed."]}, "run_times": {"this_property": ["Our DFT code, r²SCAN single point (18 atoms, 36 k-points): 9 s on 4 vCPUs (AMD EPYC).", "Our DFT code, HSE06 single point (18 atoms, 36 k-points): 60 s on 16 vCPUs (AMD EPYC).", "Our DFT code, r²SCAN single point with band energies (18 atoms, 90 k-points, bands at 4 k-points): 18 s on 4 vCPUs (AMD EPYC).", "Our DFT code, r²SCAN DFPT Γ-point phonons, permittivity and Born charges with their ground state (18 atoms, 72 k-points, further k-points of its own for the field's response): 47 s on 16 vCPUs (AMD EPYC).", "pydefect, finite-size charge corrections, 26 runs: 2 to 4 s each on 4 vCPUs, summing to 67 s.", "Its runs, timed or not, include those on the perfect crystal, and the semilocal search for the defect's structures."]}}